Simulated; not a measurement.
{"formula": "Fe8N", "space_group": "I4/mmm", "property": "plasma frequency and Fermi velocity", "method": {"name": "r²SCAN", "program": "The DFT code and BoltzTraP2 26.3.1", "known_error": "In our tests on 28 metals, its plasma frequencies missed the measured ones by 13% in the median and were mostly too high, most of all in the magnets Fe and FeSn, at 1.7 and 2.6 times the measured."}, "notes": ["BoltzTraP2 interpolated the bands from 480 irreducible k-points. The sums over the Fermi surface are at 300 K, without spin–orbit coupling. The plasma frequency is Drude's, unscreened. All electrons are taken to have one mean free path λ, which isn't calculated. Correlations that make electrons heavier are left out.", "These are the figures of the magnetic order that is given, and can change much with that order.", "The remaining notes are on the crystal's structure and ground state.", "r²SCAN can give a metal moments that are too large, or that the real one lacks, and can choose the wrong order."], "values": {"plasma_frequency_eV": 2.89, "rms_fermi_velocity_1e5_m_per_s": 3.18, "resistivity_times_mean_free_path_1e-16_ohm_m2": 21.7, "lowest_plasma_frequency_eV": 2.74, "highest_plasma_frequency_eV": 2.96, "resistivity_times_mean_free_path_along_best_axis_1e-16_ohm_m2": 21.5, "resistivity_times_mean_free_path_along_worst_axis_1e-16_ohm_m2": 22.2, "spin_polarisation_of_current_percent": -20}, "structure": {"cell": {"a": 5.72, "c": 6.172}, "sites": [["Fe", "4d", 0, 0.5, 0.25], ["Fe", "4e", 0, 0, 0.2986], ["Fe", "8h", 0.2409, 0.2409, 0], ["N", "2a", 0, 0, 0]], "relaxed_in": "r²SCAN", "starting_structure": "a calculated one from the Materials Project"}, "ground_state": {"method": "r²SCAN", "program": "dft", "energy_above_hull_meV_per_atom": 0, "magnetic_order": "ferromagnetic"}, "notes_on_the_results": {"notes": ["The plasma frequency is 2.96 eV in the ab plane and 2.74 along c, with a root mean square of 2.89.", "The resistivity times λ is 21.5 × 10⁻¹⁶ Ω m² in the ab plane and 22.2 along c, with a harmonic mean of 21.7.", "The mean plasma frequency is 1.83 eV for the majority spin and 2.24 eV for the minority spin, which add in squares. In these sums the two spins have 0.11 and 0.25 states per eV and atom, with root-mean-square velocities of 3.66 and 2.95 × 10⁵ m/s. With one relaxation time, the current's spin polarisation is 20%, in favour of the minority spin."]}, "run_times": {"this_property": ["r²SCAN single point with band energies, 6 runs (9 atoms, 864 k-points, spin-polarised): from 19 s (bands at 240 k-points) to 59 s (bands at 320 k-points) on 16 vCPUs, summing to 4.4 min.", "BoltzTraP2, band interpolation and Boltzmann transport, 3 runs (9 atoms): from 6 s (15 bands, 75 irreducible k-points) to 10 s (18 bands, 480 irreducible k-points) on 4 vCPUs (Intel Xeon), summing to 24 s.", "Together these used 72 vCPU-minutes."]}}